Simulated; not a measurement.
{"property": "capture of carriers at a defect's level", "host": "wurtzite AlN", "formula": "AlN", "space_group": "P6_3mc", "defect": "Mn on a site of Al", "symbol": "Mn_Al", "level": "(0/-1)", "series": ["Capture at the levels of Mn_Al in wurtzite AlN", "Capture at the (0/-1) level of Mn_Al in wurtzite AlN, alone and with a neighbouring defect", "Capture at the (0/-1) level of defects on a site of Al in wurtzite AlN", "Capture at the (0/-1) level of Mn on a cation's site, in several hosts"], "method": "Every value is calculated by DFT, and not measured, in our plane-wave PAW DFT code. Each is under its method's name: the screened hybrid HSE06; DD-r²SCAN, which is r²SCAN with a share of 1/ε∞ = 0.236 of unscreened exact exchange; the middle-range hybrid HISS; or plain r²SCAN, whose gap is too narrow. The cell has 160 sites, on r²SCAN's lattice, with one mean-value k-point and smooth cutoffs centred on 480 eV (HSE06 and HISS) and 510 eV (DD-r²SCAN and r²SCAN). Each charge's start came from a search of many sites, shapes and spins in r²SCAN and HSE06, on an earlier build. HSE06 relaxed those starts. To find two states that a downhill path joins, one charge's structure is then given the other charge and relaxed. Each method relaxed both states at those spins, and followed each along the line through the minima, with closed shells kept unpolarised. Lower electronic states were searched for at both minima's structures, and not at the other points. The points take a looser SCF tolerance than the default, which moved a test's energy by under 0.2 meV. Where the carrier leaves its orbital on the defect, the difference of the two curves is extended as a straight line. Levels have Kumagai and Oba's correction (Phys. Rev. B 89, 195205), and count from that method's own band edges. The ions beyond the cell are added, as a second vibration that a point charge displaces, to the relaxation energies, Huang–Rhys factors, light, barriers and cross-sections. Cross-sections follow Alkauskas, Yan and Van de Walle (Phys. Rev. B 90, 075202), on each method's anharmonic curves. All take HSE06's electron–phonon coupling with the bands within 26 meV of the edge, uncorrected for the cell's charge, and a point charge's Sommerfeld factor at HSE06's harmonic mean mass. That analysis is by our own code. There is no spin–orbit coupling, dispersion term, vibrational entropy or narrowing of the gap by vibrations.", "lab_check": {"result": "This kind missed most of the marks that were set before it was compared with measurements. Only its levels passed. The figures are HSE06's, mostly for Si, Ge and GaN, and no gate oxide or silicon nitride was checked.", "levels": "Passed in HSE06 and DD-r²SCAN, and missed in the other two. 55 of 57 were found, and missed by 0.13 eV on average (10% of the gap), and by up to 0.67. DD-r²SCAN's missed by 0.13, HISS's by 0.18 and r²SCAN's by 0.28. Differences within a host missed by 0.14 eV, which is 90% of their mean size, though those over 0.2 eV had the right sign in 93% of pairs. The only three in oxides (Ga₂O₃ and ZnO) were all about 0.4 eV too shallow (34 to 71% of their depth). HSE06's gaps of GaN and AlN are 8% too narrow, and the other hybrids' 5 to 16% too wide. Oxides' gaps may be further off.", "relaxation_energies": "Missed. 20 were too large by 0.17 eV on average (53% of the measured mean), as an offset and not a factor, and the other hybrids' were larger still. In GaN about 0.07 eV of that comes from how the measured ones are defined. Changes within a host were good to 28%, and those over 0.1 eV had the right sign in 96% of pairs. Ten phonon energies were 37% too low, largely as they leave out the ions beyond the cell.", "light": "Missed. All 16 energies were too low, by 0.45 eV on average (17%; DD-r²SCAN's missed by 12% and HISS's by 11%) and by up to 1.3 in ZnO, though changes over 0.2 eV within a host all had the right sign. Ten widths in GaN were within 11% on average, but their order was unreliable.", "cross_sections": "Missed badly. 30 of 44 got a value. The 16 that release under three times their relaxation energy were off by a median factor of 10, and by up to 10⁵. The other 14 were off by a median factor of about 6,000, and by up to 10¹⁰ or more, nearly all too low, as were all 7 at attractive centres.", "barriers": "Missed. The cross-sections' own had a value for only 11, which missed by 0.02 eV on average, or as much as their size. Of the 16 classical barriers on the curves, 8 were under 0.1 eV, and the rest were 0.12 to 2.3 eV. So a high barrier or a small cross-section here doesn't show that the real capture is slow."}, "known_error": "A random sample, of 69 levels of 25 defects, was repeated in HSE06 in a cell about twice as large, at one k-point. In gaps over 2 eV the levels moved by 0.3% of the gap on average, the relaxation energies by 1.5% of their mean and the barriers by 5% of theirs. In narrower gaps those were 1.3%, 7% and 27%, the last mostly in a few cases. Cross-sections typically moved under twofold, but at worst by over 10⁵ (in Ge). By the later, fuller set of those repeats, about one in nine distances between the minima, and one in seven Huang–Rhys factors, moved by 10% or more. Searching 26 crossings in all coordinates changed their barriers by about 20% of their mean, and lowered 5 by over 0.1 eV. In a small cell, VASP's HSE06 repeated 172 sums of the two relaxation energies to 0.3% of their mean in the wider gaps, and to 0.5% in the narrower. In one more it ended in another electronic state, and was 55% higher. A barrier that rests on an extended curve is rough. Searching 61 defects again, with three times the random moves, found a lower state at 7 of their 183 stable charges (4%).", "definitions": "Q is the mass-weighted distance along the straight line from the higher charge's minimum (x = 0) to the lower's (x = 1). A charge's relaxation energy is its energy at the other's structure above its own minimum. Its phonon energy is from the cell's curvature along Q about that minimum, and its Huang–Rhys factor counts the phonons in its relaxation. A barrier on the curves is the least classical energy at which the two states meet, with the carrier at its band's edge. Tunnelling or a crossing off the line can make a real activation energy far lower, and a repulsive centre's field adds to it. Marcus's is (released − λ)²/4λ, for the mean relaxation energy λ, where the two are within twofold. A capture is inverted if it releases more than the final charge's relaxation energy. Light's energies are vertical ones, between the level and that band's edge. They're given where they lie in the gap and both charges keep the carrier on the defect, and don't show that it glows. A width is at half height, for a Gaussian. It takes one vibration along the line for all those in the cell, and so is narrower than they would give wherever soft and stiff ones both take part. A cross-section is for direct capture by many phonons alone, into one final structure, and is the coefficient over √(3kT/m), with the density-of-states mass. It leaves out capture through excited or hydrogen-like states, other vibrations, Auger capture and light, so a real one can be far larger. The carrier is taken to be in its band, though many oxides trap holes by themselves. A host's atom between the sites, with an empty site beside it, has sometimes just swung aside by about 1 Å, with its bonds whole. A small v is a vacancy.", "band_gap_eV": {"HSE06": 5.59, "DD-r²SCAN": 6.65, "HISS": 6.62, "r²SCAN": 4.91}, "level_above_valence_band_eV": {"HSE06": 2.29, "DD-r²SCAN": 2.62, "HISS": 2.49, "r²SCAN": 2.08}, "distance_between_the_minima_u½Å": {"HSE06": 1.2, "DD-r²SCAN": 1.17, "HISS": 1.19, "r²SCAN": 1.14}, "longest_move_of_an_atom_Å": {"HSE06": 0.2, "DD-r²SCAN": 0.2, "HISS": 0.2, "r²SCAN": 0.19}, "part_of_each_relaxation_energy_from_ions_beyond_the_cell_eV": 0.2, "states": [{"charge": 0, "net_spin_μB": 4, "structure_in_HSE06": "One Mn lies on a 4-fold site of Al, with 4 N at 1.91 to 1.99 Å.", "relaxation_energy_eV": {"HSE06": 0.81, "DD-r²SCAN": 0.83, "HISS": 0.88, "r²SCAN": 0.75}, "phonon_energy_meV": {"HSE06": 64, "DD-r²SCAN": 66, "HISS": 68, "r²SCAN": 62}, "Huang_Rhys_factor": {"HSE06": 11.0, "DD-r²SCAN": 11.0, "HISS": 12.0, "r²SCAN": 11.0}}, {"charge": -1, "net_spin_μB": 5, "structure_in_HSE06": "One Mn lies on a 4-fold site of Al, with 4 N at 2.06 to 2.08 Å.", "relaxation_energy_eV": {"HSE06": 0.87, "DD-r²SCAN": 0.9, "HISS": 0.96, "r²SCAN": 0.79}, "phonon_energy_meV": {"HSE06": 60, "DD-r²SCAN": 63, "HISS": 64, "r²SCAN": 60}, "Huang_Rhys_factor": {"HSE06": 13.0, "DD-r²SCAN": 13.0, "HISS": 14.0, "r²SCAN": 12.0}}], "electron_capture": {"reaction": "Mn_Al(0) + e⁻ → Mn_Al(-1)", "centre": "neutral", "energy_released_eV": {"HSE06": 3.3, "DD-r²SCAN": 4.03, "HISS": 4.13, "r²SCAN": 2.82}, "barrier_on_the_curves_eV": {"DD-r²SCAN": "over 2.5", "HISS": "over 2.5"}, "Marcus's_barrier_eV": {"HSE06": 1.79, "DD-r²SCAN": "over 2.5", "HISS": "over 2.5", "r²SCAN": 1.38}, "emitted_light_eV": {"HSE06": 2.43, "DD-r²SCAN": 3.12, "HISS": 3.17, "r²SCAN": 2.03}, "its_width_at_0_K_eV": {"HSE06": 0.61, "DD-r²SCAN": 0.63, "HISS": 0.66, "r²SCAN": 0.58}, "absorbed_light_that_frees_the_carrier_eV": {"HSE06": 4.11, "DD-r²SCAN": 4.86, "HISS": 5.01, "r²SCAN": 3.57}, "doubts_on_the_cross_section": "In HSE06 the capture releases over three times its relaxation energy, where one vibration gives far too little, and other routes usually take over.", "direct_multiphonon_cross_section_at_300_K_cm²": {"HSE06": "under 1e-24", "DD-r²SCAN": "under 1e-24", "HISS": "under 1e-24", "r²SCAN": 2.8e-24}, "in_HSE06": {"coupling_eV_per_u½Å": 0.0096, "coupling_taken_at": "Mn_Al(-1)", "Sommerfeld_factor_at_300_K": 1.0}}, "hole_capture": {"reaction": "Mn_Al(-1) + h⁺ → Mn_Al(0)", "centre": "attractive", "energy_released_eV": {"HSE06": 2.29, "DD-r²SCAN": 2.62, "HISS": 2.49, "r²SCAN": 2.08}, "barrier_rests_on_an_extended_curve_in": "HSE06, DD-r²SCAN, HISS and r²SCAN", "Marcus's_barrier_eV": {"HSE06": 0.63, "DD-r²SCAN": 0.89, "HISS": 0.67, "r²SCAN": 0.56}, "emitted_light_eV": {"HSE06": 1.48, "DD-r²SCAN": 1.79, "HISS": 1.61, "r²SCAN": 1.34}, "its_width_at_0_K_eV": {"HSE06": 0.55, "DD-r²SCAN": 0.56, "HISS": 0.57, "r²SCAN": 0.53}, "absorbed_light_that_frees_the_carrier_eV": {"HSE06": 3.16, "DD-r²SCAN": 3.53, "HISS": 3.45, "r²SCAN": 2.87}, "doubts_on_the_cross_section": "An attractive centre often captures much faster through its hydrogen-like states.", "direct_multiphonon_cross_section_at_300_K_cm²": {"HSE06": 3.4e-18, "DD-r²SCAN": 1.7e-20, "HISS": 3.6e-19, "r²SCAN": 1.3e-17}, "its_range_among_the_hybrids_in_decades": 2.3, "in_HSE06": {"coupling_eV_per_u½Å": 0.057, "coupling_taken_at": "Mn_Al(0)", "Sommerfeld_factor_at_300_K": 16.0, "coefficient_at_300_K_cm³_per_s": 3.1e-11, "cross_section_cm²": {"150 K": 3.1e-18, "450 K": 7.5e-18}, "its_activation_energy_near_300_K_eV": 0.03}}, "agreement_between_methods": {"the_level_lies": {"in the gap's lower half": "HSE06, DD-r²SCAN, HISS and r²SCAN"}, "the_lower_barrier_on_the_curves_is": {"the hole's": "HSE06, DD-r²SCAN, HISS and r²SCAN"}, "the_electron's_capture_is": {"inverted": "HSE06, DD-r²SCAN, HISS and r²SCAN"}, "the_hole's_capture_is": {"inverted": "HSE06, DD-r²SCAN, HISS and r²SCAN"}, "range_of_λ_among_the_hybrids_as_percent_of_its_mean": 9}, "atoms_in_HSE06": {"orbital_that_takes_the_carrier": "By Löwdin's projections at x = 0.5 and one k-point, which can make like atoms differ, it has 47% on Mn1 (mostly d), 24% on N1 (mostly p), 6% on N2 (mostly p), 5% on N4 (mostly p) and 5% on N3 (mostly p), and 1% on the half of the atoms that is furthest from the defect.", "bonds_and_near_distances_that_change_most_Å_from_0_to_-1": ["N1–Mn1 1.910 → 2.077", "N2–Mn1 1.984 → 2.058", "N4–Mn1 1.987 → 2.060", "N3–Mn1 1.986 → 2.058", "N1–Al2 1.910 → 1.845", "N1–Al1 1.911 → 1.845"], "columns": "atom | place at x = 0, in Å from the defect's middle | move to x = 1, in Å | moments at x = 0 and 1, in μB | Bader charges likewise", "nearest_atoms": ["Mn1 | 0.00 0.00 0.00 | 0.00 0.00 0.04 | 3.61 4.35 | 1.56 1.31", "N1 | 0.00 0.00 1.91 | 0.00 0.00 0.20 | -0.03 0.07 | -2.14 -2.38", "N2 | 1.64 -0.95 -0.57 | 0.04 -0.03 -0.05 | 0.07 0.08 | -2.29 -2.38", "N3 | -1.65 -0.95 -0.57 | -0.04 -0.03 -0.05 | 0.07 0.08 | -2.30 -2.37", "N4 | 0.00 1.90 -0.57 | 0.00 0.05 -0.05 | 0.07 0.08 | -2.30 -2.37", "Al1 | 0.00 1.82 2.50 | 0.00 -0.02 0.04 | 0.01 0.02 | 2.48 2.48", "Al2 | -1.57 -0.91 2.50 | 0.02 0.01 0.04 | 0.01 0.02 | 2.48 2.48"]}, "curves_in_HSE06": {"columns": "x | Q in u½Å | the cell's energy in eV above its own minimum, of Mn_Al(0) | of Mn_Al(-1). Brackets mark a point that the curve leaves out, as one charge's electrons are changing their state there or before it, and a dash one that wasn't obtained.", "points": ["-1.75 | -2.10 | 2.624 | 5.790", "-1.32 | -1.58 | 1.421 | 4.008", "-0.90 | -1.07 | 0.620 | 2.586", "-0.46 | -0.55 | 0.154 | 1.480", "0.00 | 0.00 | 0.000 | 0.670", "0.25 | 0.30 | 0.042 | 0.370", "0.50 | 0.60 | 0.163 | 0.161", "0.75 | 0.90 | 0.356 | 0.040", "1.00 | 1.20 | 0.615 | 0.000", "1.47 | 1.76 | (1.247) | 0.131", "2.01 | 2.40 | – | 0.584", "2.58 | 3.09 | – | 1.382", "3.21 | 3.84 | – | 2.579"]}, "host_crystal": {"primitive_cell_Å": ["3.1071 0.0000 0.0000", "-1.5536 2.6908 0.0000", "0.0000 0.0000 4.9789"], "supercell_matrix": [[-4, 0, 0], [1, -2, 2], [2, 5, 0]], "nearest_image_Å": 12.4, "means_over_directions_in_r²SCAN": {"optical_permittivity": 4.24, "static_permittivity": 8.23, "mean_longitudinal_optical_phonon_meV": 113}, "masses_of_one_band_and_valley_in_HSE06": {"electron": {"density_of_states": 0.3, "harmonic_mean": 0.3}, "hole": {"density_of_states": 1.6, "harmonic_mean": 0.64}}}, "run_times": ["HSE06 relaxation and search for lower electronic states in our DFT code, 3 runs (160 atoms): 21 to 27 s each on one H100.", "HSE06 in our DFT code: both charges' relaxations, the points of both curves, and the searches for lower electronic states (160 atoms): 160 s on one H100.", "HSE06 relaxation of the perfect supercell, and band edges in the primitive cell, in our DFT code (160 atoms): 16 s on one H200.", "HSE06 electron–phonon couplings with the band edges in our DFT code (160 atoms): 108 s on one H100.", "DD-r²SCAN in our DFT code: both charges' relaxations, the points of both curves, and the searches for lower electronic states (160 atoms): 194 s on one H100.", "DD-r²SCAN relaxation of the perfect supercell, and band edges in the primitive cell, in our DFT code (160 atoms): 17 s on one H200.", "HISS in our DFT code: both charges' relaxations, the points of both curves, and the searches for lower electronic states (160 atoms): 202 s on one H100.", "HISS relaxation of the perfect supercell, and band edges in the primitive cell, in our DFT code (160 atoms): 34 s on one H200.", "r²SCAN in our DFT code: both charges' relaxations, the points of both curves, and the searches for lower electronic states (160 atoms): 667 s on 32 vCPUs (AMD EPYC 9755).", "r²SCAN relaxation of the perfect supercell, and band edges in the primitive cell, in our DFT code (160 atoms): 12 s on one H200."]}